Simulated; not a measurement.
{"formula": "Y2Sc4S9", "space_group": "P-3c1", "property": "refractive index and optical absorption", "method": {"name": "r²SCAN by independent particles, moved to HSE06's gap, without excitons, local fields, phonons or spin–orbit coupling", "program": "dft", "known_error": "In our tests on 54 crystals with direct gaps over 1.2 eV, it missed the refractive index measured below the gap by 3% on average, while Abbe numbers were about a quarter too high, and absorption near the edge was often only half the measured."}, "notes": ["The onsets share the error of HSE06's gap. In our tests on 150 semiconductors to which it gave 1 to 4 eV, HSE06 missed the measured gap by 0.3 eV on average, and was up to about 1 eV too narrow in ionic ones.", "The remaining notes are on the crystal's structure and ground state.", "The gap in r²SCAN is typically 20 to 30% too narrow, by our tests."], "values": {"refractive_index_at_long_wavelengths": 2.51, "electronic_permittivity": 6.3, "refractive_index_at_589_nm": 2.7, "refractive_index_at_589_nm_by_polarisation": {"across c": 2.7, "along c": 2.71}, "birefringence_at_long_wavelengths": 0.005, "birefringence_at_589_nm": 0.002, "abbe_number": 9.3, "onset_of_direct_absorption_at_1_per_μm_eV": 3.11, "onset_above_band_gap_eV": 0.25, "onset_of_direct_absorption_at_10_per_μm_eV": 3.29, "direct_absorption_at_589_nm_per_μm": 0, "efficiency_of_an_ideal_solar_cell_0.5_μm_thick_by_direct_absorption_percent": 3.2}, "structure": {"cell": {"a": 6.603, "c": 17.906}, "sites": [["Y", "4c", 0, 0, 0.1485], ["Sc", "4d", "1/3", "2/3", 0.0118], ["Sc", "4d", "1/3", "2/3", 0.3191], ["S", "6f", 0.318, 0, 0.25], ["S", "12g", 0.0241, 0.3773, 0.9172]], "relaxed_in": "r²SCAN", "starting_structure": "a calculated one from the Alexandria database"}, "ground_state": {"method": "r²SCAN", "program": "dft", "energy_above_hull_meV_per_atom": 52, "magnetic_order": "none"}, "notes_on_the_results": {"notes": ["Every transition is moved up by 0.73 eV, which makes the least direct gap 3.07 eV, as in HSE06. The band gap in HSE06 is 2.86 eV, and without phonons nothing is absorbed between the two.", "The transition across r²SCAN's least direct gap, at Γ, is weak: its Kane energy 2|p|²/m is 0.89 eV, as a mean over polarisations (0.00 across c and 2.7 along c). The first transition at that point whose mean Kane energy is 1 eV or more lies 0.38 eV higher.", "Some polarisation reaches 1 per μm at 3.07 eV, and at 3.17 eV all of them do, a spread of 0.10 eV. By axis, it is first reached at 3.17 eV across c and 3.07 eV along c.", "Up to 10 eV, the mean ε₂, smoothed by 0.1 eV, has a peak of 8.8 at 4.2 eV.", "Sunlight (AM1.5G) offers 2.7 mA/cm² above the band gap of 2.86 eV, of which a film 500 nm thick on a mirror, with no reflection at its front, absorbs 1.4 by direct transitions. With only the radiative loss of a perfect absorber with that gap, a film's efficiency would be 3.2%."]}, "run_times": {"this_property": ["HSE06 single point with band energies (30 atoms, 36 k-points, bands at 4 k-points): 57 s on 32 vCPUs (AMD EPYC).", "r²SCAN single point with independent-particle optics (30 atoms, 36 k-points, 306 bands, k·p interpolation between the k-points): 2.8 min on 4 vCPUs (Intel Xeon).", "r²SCAN single point with independent-particle optics (30 atoms, 36 k-points, 1 k-point for the optics, 110 empty bands): 50 s on 4 vCPUs (AMD EPYC).", "Together these used 45 vCPU-minutes."]}}